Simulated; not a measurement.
{"formula": "CrSbO4", "space_group": "I4_1md", "property": "magnetic ground state among collinear orders", "method": {"name": "r²SCAN+U (U = 1 eV on Cr)", "program": "dft", "known_error": "On oxides and halides with a U in our tests, it told rightly whether a magnet has a net moment or is an antiferromagnet in 158 of 184, missed measured ordered moments by 0.3 μB on average, and gave an order to 10 of 11 that really have none. Its competing phases and elements may have used any of our builds. Put on one zero, their energies agreed within 0.13 meV per atom in nine of ten, but about one magnetic run in fifty ended in another state."}, "notes": ["The moments are spins alone, and a site's is that within a sphere whose radius is about 0.4 of its atom's shortest bond.", "The values with spin–orbit coupling rest on a further run, with no atom moved and the spins started along c. All the others leave it out.", "In our tests on oxides, the gap in r²SCAN with a U missed measured ones by 0.5 eV on average, and was about as often too wide as too narrow."], "caution": "Some of these results are doubtful; see the notes after them.", "structure": {"cell": {"a": 6.512, "c": 6.127}, "sites": [["Cr", "4a", 0, 0, 0], ["Sb", "4a", 0, 0, 0.4874], ["O", "8b", 0, 0.1917, 0.7415], ["O", "8b", 0, 0.1955, 0.2452]], "relaxed_in": "r²SCAN+U (U = 1 eV on Cr)", "starting_structure": "a calculated one from the Alexandria database"}, "values": {"magnetic_order": "antiferromagnetic", "kind_of_order_is_decided_in_this_method": true, "net_moment_μB_per_formula_unit": 0.0, "site_moments_μB": {"Cr": [2.41, -2.41]}, "with_spin_orbit": {"sizes_of_spin_moments_μB": {"Cr": 2.41}}, "without_it_on_the_same_k_points": {"sizes_of_spin_moments_μB": {"Cr": 2.41}}, "list_of_orders": [{"order": "the ground state's order (spins opposed in all of the Cr–Cr pairs at 3.60 Å and none at 5.53 Å)", "energy_meV_per_magnetic_atom": -8.2}, {"order": "spins opposed in 3/4 of the Cr–Cr pairs at 3.60 Å and half at 5.53 Å", "energy_meV_per_magnetic_atom": -8.2}, {"order": "spins opposed in half of the Cr–Cr pairs at 3.60 Å and half at 5.53 Å", "energy_meV_per_magnetic_atom": -5.0}, {"order": "spins opposed in half of the Cr–Cr pairs at 3.60 Å and all at 5.53 Å", "energy_meV_per_magnetic_atom": -4.2}, {"order": "parallel spins", "energy_meV_per_magnetic_atom": 0}]}, "ground_state": {"method": "r²SCAN+U", "program": "dft", "energy_above_hull_meV_per_atom": 0}, "notes_on_the_results": {"notes": ["By their coarse meshes of k-points, the list's energies can be several meV off.", "Spins are opposed in all of the Cr–Cr pairs at 3.60 Å. The spins form alternating (110) layers, 2.3 Å apart.", "This is the lowest state found from seven collinear starts. The list's distances and energies, per Cr, are from rougher runs with fewer k-points, on the structure relaxed from parallel spins. With the two compared states relaxed and with the full k-points, this state lies 8.6 meV per Cr below parallel spins. The list leaves out further states, from −3.5 up."]}}